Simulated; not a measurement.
{"formula": "Ba4CaSb3O12", "space_group": "Im-3m", "property": "Mössbauer parameters", "of": {"nucleus": "121Sb"}, "method": {"name": "r²SCAN", "program": "dft", "known_error": "In our tests its isomer shifts missed 16 measured ones by 0.5 mm/s on average, and its quadrupole couplings missed 83 measured ones of various elements, three of them Sb's, by 10% in the median."}, "notes": ["The parameters are for atoms at rest. Velocities are for the γ ray of 37.13 keV. The coupling is eQVzz, for the ground level's tabulated quadrupole moment Q of −543 mb (Stone, IAEA, INDC(NDS)-0833, 2021).", "The isomer shift is against InSb, from the density at the nucleus by a straight line that is fitted to the measured shifts of 16 sites. In our tests that line put InSb itself at +0.47 mm/s, and not at zero. How well it ranks similar crystals hasn't been tested.", "Spin–orbit coupling is left out, which can move the gradients at and beside Sb. In our tests it moved some heavy elements' by next to nothing, and Bi's in Bi₂Se₃ by over half."], "caution": "The crystal's structure or ground state is in some doubt; see the notes after the results.", "values": {"sites": {"Sb": {"isomer_shift_mm_per_s": 3.73, "quadrupole_coupling_mm_per_s": 10.88, "Vzz_1e21_V_per_m2": -24.8, "asymmetry": 0, "Vzz_axis": "along ⟨100⟩ (towards a neighbouring O)"}}}, "structure": {"cell": {"a": 8.396}, "sites": [["Ba", "8c", 0.25, 0.25, 0.25], ["Ca", "2a", 0, 0, 0], ["Sb", "6b", 0, 0.5, 0.5], ["O", "12d", 0.25, 0, 0.5], ["O", "12e", 0.2679, 0, 0]], "relaxed_in": "r²SCAN", "starting_structure": "a calculated one from the Alexandria database"}, "ground_state": {"method": "r²SCAN", "program": "dft", "energy_above_hull_meV_per_atom": 45, "magnetic_order": "none"}, "notes_on_the_results": {"notes": ["By Löwdin's projections, Sb's valence shell holds 1.12 s and 1.77 p electrons, of which the p orbital along the axis of Vzz holds 0.60 electrons, and the two across it 0.58 each on average. These counts move charge from anions to cations, so they compare only between sites with like neighbours, and to about 0.03 electron. In our tests an imbalance of under 0.2 electron followed the gradient poorly. In a few test crystals an s electron was worth about −19 mm/s of shift, and a p electron +1.", "The remaining notes are on the crystal's structure and ground state.", "The ground state's Fermi level lies about 1.3 eV above a gap of about 2.1 eV, with 1 electron between them for every 20 atoms.", "By the formula's charges, its Sb has a partly filled s shell, so in the real crystal those ions may split into two valences and open a gap. In our tests BaBiO₃, SrBiO₃ and BiO₂ were metals with one Bi site, but had gaps in lower forms with two."]}, "run_times": {"this_property": ["r²SCAN single point with electric field gradients (20 atoms, 9×9×9 k-mesh): 9 s on 16 vCPUs (Intel Xeon).", "r²SCAN single point with electric field gradients (20 atoms, 7×7×7 k-mesh): 25 s on 4 vCPUs (Intel Xeon).", "r²SCAN single point (20 atoms, 7×7×7 k-mesh): 40 s on 4 vCPUs (Intel Xeon).", "Together these used 6.7 vCPU-minutes."]}}